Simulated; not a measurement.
{"formula": "Sc5SbTe4", "space_group": "I4/m", "property": "relaxed structure and formation energy", "method": {"name": "r²SCAN+rVV10", "program": "dft", "known_error": "On compounds with a large volume per atom in our tests, it missed measured formation enthalpies by 0.06 eV per atom and volumes by 1.7% on average. Its competing phases and elements may have used one too. Put on one zero, their energies agreed within 0.13 meV per atom in nine of ten, but about one magnetic run in fifty ended in another state."}, "notes": ["A learned potential took the relaxation's first steps, and DFT finished it. No distortion of lower symmetry was looked for, except any that an order of spins or orbitals brings, so the crystal may be unstable against one.", "The values with spin–orbit coupling rest on a further run, with no atom moved. All the others leave it out.", "The hull is built from a list of measured and predicted phases of these elements, in the same method. Most of those were relaxed by a learned potential and then loosely by DFT, which in a few left the potential's cell as it was.", "In our tests the cohesive energies of 22 transition metals missed by 0.4 eV per atom on average, and a compound carries its elements' errors in proportion.", "The states at the Fermi level are averaged over about 0.1 eV.", "A label such as Sc1 counts that element's sites, in the structure's order.", "The formation energy is relative to hcp Sc (ferromagnetic in r²SCAN+rVV10, unlike the real metal; the moments lower that metal by about 40 meV per Sc atom), rhombohedral Sb and trigonal Te.", "Our list of phases has no other structure of this formula, so none was compared."], "values": {"formation_energy_eV_per_atom": -1.279, "energy_above_hull_meV_per_atom": 53, "cohesive_energy_eV_per_atom": 4.67, "band_gap_eV": 0.0, "states_at_fermi_level_per_eV_per_atom": 0.68, "unenhanced_sommerfeld_coefficient_mJ_per_K2_per_mol_of_atoms": 1.61, "density_g_per_cm3": 5.65, "volume_Å3_per_atom": 25.18, "magnetic_order": "none", "formation_energy_with_spin_orbit_eV_per_atom": -1.271, "band_gap_with_spin_orbit_eV": 0.0, "states_at_fermi_level_with_spin_orbit_per_eV_per_atom": 0.68, "dimensions_of_bonding": 3, "is_polar": false, "nearest_neighbours_Å": {"Sc–Sb": 2.85, "Sc–Te": 2.93}, "neighbours": {"Sc1": "2 Sb at 2.93 Å and 4 Te at 2.94 Å", "Sc2": "1 Sb at 2.85 Å and 5 Te at 2.93 to 2.98 Å", "Sb": "6 Sc (4 at 2.85 and 2 at 2.93 Å) [octahedron]", "Te": "6 Sc at 2.93 to 2.98 Å"}, "lowest_mixture_of_other_formulas": [{"formula": "ScTe", "space_group": "P6_3/mmc", "share_of_atoms": 0.6, "formation_energy_eV_per_atom": -1.363, "structure_is_from": "the Materials Project"}, {"formula": "Sc2SbTe", "space_group": "P6_3/mmc", "share_of_atoms": 0.4, "formation_energy_eV_per_atom": -1.286, "structure_is_by_analogy": true}], "energy_above_that_mixture_meV_per_atom": 53}, "structure": {"cell": {"a": 9.273, "c": 5.858}, "sites": [["Sc", "2a", 0, 0, 0], ["Sc", "8h", 0.2092, 0.4001, 0], ["Sb", "2b", 0, 0, 0.5], ["Te", "8h", 0.0968, 0.6976, 0]], "relaxed_in": "r²SCAN+rVV10", "before_relaxation": {"source": "a calculated one from the Alexandria database", "space_group": "I4/m", "cell": {"a": 9.326, "c": 5.882}, "sites": [["Sc", "2a", 0, 0, 0], ["Sc", "8h", 0.2093, 0.3993, 0], ["Sb", "2b", 0, 0, 0.5], ["Te", "8h", 0.0966, 0.6971, 0]]}}, "notes_on_the_results": {"notes": ["Through its 4 Te, Sc1 shares edges with 4 Sc, and corners with 12 Sc (Sc–Te–Sc 88 to 177°). Through its 5 Te, Sc2 shares edges with 8 Sc, and corners with 9 Sc (Sc–Te–Sc 86 to 179°). That count leaves out Sb.", "No lower state came from starting with parallel or opposed spins."]}, "run_times": {"relaxation_and_ground_state": ["The learned potential PET-MAD, first guess at the structure, which DFT may not use (10 atoms): 12 s on 4 vCPUs (AMD EPYC).", "r²SCAN+rVV10 single point, 13 runs: from 7 s (10 atoms, 32 k-points, spin-polarised) to 7.1 min (20 atoms, 96 k-points, spin-polarised, light settings) on 4 vCPUs, summing to 14 min.", "r²SCAN+rVV10 relaxation, 2 runs (10 atoms): 13 s (160 k-points, 5 steps) and 59 s (360 k-points, 3 steps) on 4 vCPUs.", "r²SCAN+rVV10 single point with band energies (10 atoms, 180 k-points, bands at 125 k-points): 22 s on 4 vCPUs (AMD EPYC).", "r²SCAN+rVV10 single point with density of states (10 atoms, 5×5×5 k-mesh, 10×10×10 k-mesh for the density of states): 27 s on 4 vCPUs (Intel Xeon 6975P-C).", "r²SCAN+rVV10+SOC single point with density of states (10 atoms, 5×5×5 k-mesh, 10×10×10 k-mesh for the density of states): 25 s on 16 vCPUs (AMD EPYC).", "Together these used 73 vCPU-minutes."]}}